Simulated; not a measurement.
{"formula": "Y2Au2Si3", "space_group": "Cmcm", "property": "orbital make-up of the electronic states", "method": {"name": "r²SCAN, with Löwdin's projections of the states", "program": "our DFT code", "known_error": "In our tests on 61 crystals, our DFT code and VASP agreed within 0.05 eV on a centre and 1 point on a share nine times in ten, but another choice of orbitals often changes a share by 10 to 60% of itself, and typically moves a centre by 0.1 eV, or by 0.3 for an early metal's d and 0.7 for a metal's p."}, "notes": ["Our DFT code projects the states on free atoms' orbitals, made orthogonal by Löwdin's method, and our own script averages over energy, so counts and shares are approximate.", "A shell's centre is the mean energy of the middle 80% of its filled states, over all its element's atoms, and its marks are the means around their 10% and 90% points. Its count includes its share of the bonds, so a formally empty shell has one too.", "Energies are from the Fermi level, and states are counted down to −12 eV, or −17 for Y 4d and Si 3p. A shell may have gaps between its marks, so its centre is a mean and needn't be a level. Weight in a distant band can pull a mark far out, and the centre too.", "Densities of states are of both spins, and are converged to about 5%, except beside narrow peaks and in dips. Those at the Fermi level are averaged over about 0.1 eV, so beside a steep edge they take in its tail.", "The rest of the states lies in shells that aren't named, such as most elements' outer s, or in no orbital, as between the atoms. Most metals' empty p shells aren't projected on, so their neighbours' counts and shares take in part of that weight.", "The d shell of Y is wide enough to take in part of the neighbours' states, so its weight in the filled states and at the Fermi level can be too high.", "These states are calculated without spin–orbit coupling, which would split Au 5d."], "values": {"filled_shells": {"Y 4d": {"electrons_per_atom": 2.3, "centre_eV": -3.12, "lower_mark_eV": -8.4, "upper_mark_eV": -0.7}, "Au 5d": {"electrons_per_atom": 9.6, "centre_eV": -5.98, "lower_mark_eV": -7.4, "upper_mark_eV": -4.0}, "Si 3p": {"electrons_per_atom": 3.1, "centre_eV": -4.19, "lower_mark_eV": -8.0, "upper_mark_eV": -1.4}}, "states_at_the_fermi_level_per_eV_per_atom": 0.26, "mean_states_per_eV_per_atom_in_ranges_from_the_fermi_level": {"−1.5 to 0 eV": 0.29, "−0.3 to 0 eV": 0.17, "0 to 0.3 eV": 0.33, "0 to 1.5 eV": 0.43}, "shares_at_the_fermi_level_percent": {"Y 4d": 48, "Si 3p": 26, "Au 5d": 9, "the rest": 17}, "states_at_the_fermi_level_per_eV_per_atom_of_its_element": {"Y 4d": 0.43, "Au 5d": 0.078, "Si 3p": 0.16}}, "structure": {"cell": {"a": 4.279, "b": 18.066, "c": 6.897}, "sites": [["Y", "4c", 0, 0.0506, 0.25], ["Y", "4c", 0, 0.8472, 0.25], ["Au", "8f", 0, 0.3156, 0.549], ["Si", "4c", 0, 0.2233, 0.25], ["Si", "8f", 0, 0.4434, 0.0773]], "relaxed_in": "r²SCAN", "starting_structure": "a calculated one from the Alexandria database"}, "ground_state": {"method": "r²SCAN", "program": "our DFT code", "energy_above_hull_meV_per_atom": 61, "magnetic_order": "none"}, "notes_on_the_results": {"notes": ["Within 1.5 eV of the Fermi level the density of states, per eV and atom and averaged over about 0.1 eV, is highest (0.54) at the upper end of that range. Within 1.5 eV of the Fermi level it is lowest (0.14) at −0.25 eV."]}, "run_times": {"this_property": ["Our DFT code, r²SCAN single point with density of states (14 atoms, 405 k-points, 2,560-point k-mesh for the density of states): 72 s on 16 vCPUs (AMD EPYC)."]}}